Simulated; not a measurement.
{"formula": "YFe6As4", "space_group": "P-6m2", "property": "magnetic ground state among collinear orders", "method": {"name": "r²SCAN", "program": "dft", "known_error": "On metals of V to Ni other than oxides and halides in our tests, it told rightly whether a magnet has a net moment or is an antiferromagnet in 82 of 96, made strong magnets' net moments 14% too large on average, and gave moments to 13 of 22 that have no magnetic order. Its competing phases and elements may have used any of our builds. Put on one zero, their energies agreed within 0.13 meV per atom in nine of ten, but about one magnetic run in fifty ended in another state."}, "notes": ["The moments are spins alone, and a site's is that within a sphere whose radius is about 0.4 of its atom's shortest bond.", "A label such as Fe1 counts that element's sites, in the structure's order.", "r²SCAN puts the magnetic metals Cr, Fe and Co too low in energy beside many of their compounds, so one that has been made can seem unstable, most of all where that element is among its competing phases.", "Plain r²SCAN's moments in the antiferromagnetic metals that we tested were about right where the measured ones are large, but 1 to 2 μB too high where those are about 2 μB or less. Plain r²SCAN also gives moments, small or large, to many metals that have no magnetic order."], "caution": "Some of these results are doubtful; see the notes after them.", "values": {"magnetic_order": "antiferromagnetic", "kind_of_order_is_decided_in_this_method": true, "net_moment_μB_per_formula_unit": 0.0, "site_moments_μB": {"Fe1": [2.79, -2.79, 2.74, -2.74], "Fe2": [2.43, -2.43, 2.38, -2.38]}, "list_of_orders": [{"order": "the ground state's order (spins opposed in none of the Fe1–Fe1 pairs at 2.64 Å, none of the Fe2–Fe2 pairs at 2.75 Å, half of the Fe1–Fe2 pairs at 2.92 Å and 2/3 of the Fe2–Fe2 pairs at 4.35 Å)", "energy_meV_per_magnetic_atom": -56}, {"order": "spins opposed in none of the Fe1–Fe1 pairs at 2.64 Å, 2/3 of the Fe2–Fe2 pairs at 2.75 Å, 2/3 of the Fe1–Fe2 pairs at 2.92 Å and 2/3 of the Fe2–Fe2 pairs at 4.35 Å", "energy_meV_per_magnetic_atom": -50}, {"order": "spins opposed in none of the Fe1–Fe1 pairs at 2.64 Å, none of the Fe2–Fe2 pairs at 2.75 Å, all of the Fe1–Fe2 pairs at 2.92 Å and none of the Fe2–Fe2 pairs at 4.35 Å", "energy_meV_per_magnetic_atom": -39}, {"order": "parallel spins", "energy_meV_per_magnetic_atom": 0}]}, "structure": {"cell": {"a": 6.997, "c": 3.851}, "sites": [["Y", "1a", 0, 0, 0], ["Fe", "3j", 0.5478, 0.4522, 0], ["Fe", "3k", 0.2107, 0.7893, 0.5], ["As", "1c", "1/3", "2/3", 0], ["As", "3k", 0.8197, 0.1803, 0.5]], "relaxed_in": "r²SCAN", "starting_structure": "a calculated one from the Alexandria database"}, "ground_state": {"method": "r²SCAN", "program": "dft", "energy_above_hull_meV_per_atom": 128}, "notes_on_the_results": {"notes": ["By their coarse meshes of k-points, the list's energies can be several meV off.", "Spins are parallel out to 2.57 Å, and opposed in half of the Fe1–Fe2 pairs at 2.97 Å and in all of the Fe1–Fe1 pairs at 3.85 Å.", "This is the lowest state found from 24 collinear starts. The list's distances and energies, per Fe, are from rougher runs with fewer k-points, on one structure from earlier in the search, far from the final one. With the two compared states relaxed and with the full k-points, this state lies 68 meV per Fe below parallel spins. The list leaves out further states, from −31 up.", "By our own fit to the orders' energies, the couplings compete. So a non-collinear order, which this search leaves out, is likely to be lower.", "In its magnetic order, a distortion strains the crystal by up to 0.5% and shifts atoms by up to 0.03 Å, which is averaged out in the structure that is given."]}}